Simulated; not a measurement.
{"material": "amorphous Ge₂₅As₁₇Se₄₄Te₁₄", "nominal_atomic_percent": {"As": 17.0, "Ge": 25.0, "Se": 44.0, "Te": 14.0}, "how_its_cells_were_made": "A learned potential (a NEP) cooled 6 melts of about 100 atoms (starting temperature 1200 K) at 0.7 K/ps, under 0.3 GPa, and another, PET-MAD, annealed them. VASP, in r²SCAN+rVV10 without spin, then relaxed each glass's atoms and volume at 0 K. The melts were cooled under a load, which was chosen to bring six trial glasses near their measured densities. So fast a quench leaves more disorder than a real glass has, and the composition may really crystallise or unmix.", "cell": "Number 5 of 6. One cell's values scatter about the glass's.", "atoms_in_the_cell": {"As": 16, "Ge": 24, "Se": 43, "Te": 14}, "structure": {"method": "A learned potential's quench, last relaxed in r²SCAN+rVV10 by our DFT code.", "cubic_cell_side_angstrom": 14.426, "positions_angstrom": {"As": [[0.62, 0.64, 2.71], [9.1, 6.69, 6.21], [8.69, 4.58, 11.16], [11.02, 11.08, 12.53], [12.89, 8.23, 7.54], [0.77, 13.68, 6.23], [8.43, 11.17, 7.38], [8.16, 2.48, 12.4], [2.12, 2.13, 9.19], [13.06, 12.5, 12.34], [6.32, 12.5, 7.51], [10.76, 10.01, 10.29], [14.01, 2.82, 2.25], [8.85, 12.7, 2.82], [5.66, 2.72, 12.32], [6.66, 11.16, 0.73]], "Ge": [[9.97, 12.09, 9.12], [2.77, 13.85, 10.74], [1.19, 6.54, 2.04], [3.52, 11.55, 13.49], [14.13, 10.88, 13.9], [14.32, 5.06, 14.02], [11.72, 1.93, 2.62], [12.62, 11.39, 6.86], [5.04, 6.04, 5.6], [9.09, 3.71, 4.29], [11.77, 3.0, 9.09], [1.64, 6.59, 5.69], [2.82, 5.43, 9.16], [6.18, 4.81, 11.06], [4.74, 10.85, 10.13], [6.93, 6.11, 13.91], [6.57, 1.07, 5.38], [3.36, 8.66, 0.65], [9.47, 1.31, 10.68], [12.29, 12.77, 1.55], [13.42, 4.31, 6.63], [3.83, 0.48, 4.29], [7.71, 9.32, 8.83], [7.09, 6.61, 2.97]], "Se": [[2.78, 12.98, 5.17], [13.78, 10.23, 8.58], [1.82, 8.75, 2.51], [7.89, 1.84, 3.52], [9.68, 2.08, 8.43], [3.22, 13.82, 13.1], [4.18, 11.25, 1.33], [1.72, 4.65, 7.12], [7.29, 10.79, 3.0], [11.23, 9.53, 6.29], [8.49, 9.59, 11.05], [2.17, 5.81, 14.4], [2.21, 3.9, 10.86], [5.24, 10.35, 12.41], [0.43, 1.33, 5.01], [7.64, 0.07, 7.29], [4.99, 5.62, 3.09], [14.21, 2.69, 14.3], [13.33, 6.24, 1.43], [1.8, 9.9, 13.14], [14.13, 11.84, 5.1], [9.24, 13.39, 11.0], [13.54, 2.15, 7.83], [5.83, 13.65, 4.09], [4.48, 2.18, 5.83], [9.13, 5.99, 13.03], [0.74, 0.61, 10.46], [11.28, 2.98, 4.79], [7.16, 7.96, 1.0], [14.03, 7.82, 5.43], [8.1, 4.5, 6.3], [9.16, 5.48, 2.69], [8.78, 7.19, 8.54], [3.47, 7.99, 5.94], [5.51, 6.8, 12.14], [5.34, 8.99, 8.8], [11.93, 5.26, 8.44], [4.18, 0.85, 9.51], [1.76, 5.09, 3.83], [12.25, 14.07, 13.96], [6.18, 12.68, 9.91], [11.87, 14.1, 3.46], [0.02, 11.72, 1.63]], "Te": [[7.68, 13.6, 0.6], [10.53, 10.91, 1.88], [13.09, 5.44, 11.75], [9.92, 2.23, 0.9], [5.96, 3.78, 0.27], [11.79, 2.22, 11.57], [11.57, 13.56, 7.7], [5.35, 4.97, 8.6], [2.32, 11.57, 9.63], [14.21, 7.9, 11.4], [3.04, 1.45, 2.05], [1.83, 7.79, 9.35], [6.99, 8.03, 5.24], [12.28, 9.02, 13.69]]}}, "density": {"method": "The volume that VASP's r²SCAN+rVV10 gave after the learned potential's quench.", "known_error": "It was about 4% under the measured density in 32 chalcogenide glasses and films.", "g_per_cm3": 4.49}, "thermal_conductivity": {"method": "Calculated by the harmonic theory of Allen and Feldman, in r²SCAN+rVV10 without spin, by our plane-wave PAW DFT code. That relaxed the cell's atoms again at its volume, to 0.003 eV/Å, and found its force constants by perturbation theory, at 300 eV and Γ. They were interpolated to 4×4×4 wavevectors, with the long-ranged forces of the Born charges. A mode's diffusivity sums its couplings to the others by the heat flux, and we gave that sum's delta function a Gaussian's standard deviation of 0.39 meV, which is four spacings of the lower half of the modes. The modes have Bose–Einstein statistics, and the structure is frozen at every temperature. Anharmonicity, the long free paths of sound waves, any electrons' heat and a film's interfaces are left out.", "known_error": "It usually reads low, and it failed its check on changes. For about 35 chalcogenide glasses and films at room temperature, it gave a median of about 0.75 of the measured value, and 0.6 to 1.15 for eight in ten. Most bulk selenides read about 0.7, as did Ge₂Sb₂Te₅, the best-measured film, while one laboratory's films and two Te-rich glasses mostly read high. It followed the changes among bulk Ge–Ga–Se glasses, but among like tellurides it did worse than assuming none. Other temperatures are unchecked, and many such glasses soften or crystallise below 600 K.", "at_300_k_w_per_m_k": 0.148, "along_x_y_and_z_at_300_k_w_per_m_k": [0.155, 0.148, 0.14], "by_temperature_w_per_m_k": {"100 K": 0.134, "150 K": 0.141, "200 K": 0.145, "250 K": 0.147, "300 K": 0.148, "400 K": 0.149, "500 K": 0.149, "600 K": 0.149}}, "dielectric_response": {"method": "Perturbation theory in r²SCAN+rVV10 by our DFT code, on one shifted k-point, with the ions' part from the harmonic modes at Γ. One soft mode can dominate that part in a cell.", "known_error": "These weren't checked against measurements, and defect levels in a quenched cell's gap can inflate them. In 99 chalcogenide cells the electronic constant was a median 6% above that of a method in VASP, and the static one 9%. In this cell, the program warned that the k-points may be too few for this response.", "electronic_dielectric_constant": 8.42, "static_dielectric_constant": 13.6, "mean_born_charges_e": {"As": 0.85, "Ge": 2.34, "Se": -1.38, "Te": -0.74}}, "run_times": ["r²SCAN+rVV10 relaxation, perturbation theory with a field and Allen–Feldman sums in our DFT code (97 atoms): 1,272 s on 16 vCPUs (AMD EPYC)."]}